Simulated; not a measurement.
{"formula": "ScPdAgIn", "space_group": "F-43m", "property": "plasma frequency and Fermi velocity", "method": {"name": "r²SCAN", "program": "The DFT code and BoltzTraP2 26.3.1", "known_error": "In our tests on 28 metals, its plasma frequencies missed the measured ones by 13% in the median and were mostly too high, most of all in the magnets Fe and FeSn, at 1.7 and 2.6 times the measured."}, "notes": ["BoltzTraP2 interpolated the bands from 256 irreducible k-points. The sums over the Fermi surface are at 300 K, without spin–orbit coupling. The plasma frequency is Drude's, unscreened. All electrons are taken to have one mean free path λ, which isn't calculated. Correlations that make electrons heavier are left out."], "structure": {"cell": {"a": 6.633}, "sites": [["Sc", "4a", 0, 0, 0], ["Pd", "4c", 0.25, 0.25, 0.25], ["Ag", "4d", 0.75, 0.75, 0.75], ["In", "4b", 0.5, 0.5, 0.5]], "relaxed_in": "r²SCAN", "starting_structure": "a calculated one from the Open Quantum Materials Database"}, "values": {"plasma_frequency_eV": 4.99, "rms_fermi_velocity_1e5_m_per_s": 5.78, "resistivity_times_mean_free_path_1e-16_ohm_m2": 11.9}, "ground_state": {"method": "r²SCAN", "program": "dft", "energy_above_hull_meV_per_atom": 15, "magnetic_order": "none"}, "notes_on_the_results": {"notes": ["On their own k-mesh, these sums have 0.52 states per eV and atom at the Fermi level."]}, "run_times": {"this_property": ["r²SCAN single point with band energies, 5 runs (4 atoms, 9×9×9 k-mesh): from 7 s (bands at 45 k-points) to 21 s (bands at 320 k-points) on 4 vCPUs (AMD EPYC), summing to 65 s.", "BoltzTraP2, band interpolation and Boltzmann transport, 3 runs (4 atoms, 4 bands): from 8 s (256 irreducible k-points) to 10 s (104 irreducible k-points) on 4 vCPUs (AMD EPYC), summing to 28 s.", "Together these used 6.2 vCPU-minutes."]}}